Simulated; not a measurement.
{"formula": "Tl3VSe4", "space_group": "I-43m", "property": "Seebeck coefficient against doping and temperature", "of": {"carriers": "electrons"}, "method": {"name": "Boltzmann equation at a constant relaxation time, on HSE06's bands with spin–orbit coupling", "program": "The DFT code and BoltzTraP2 26.3.1", "known_error": "In our only tests with gaps over 1 eV in r²SCAN, on three oxides and TiCoSb, whose gaps reach 2.2 eV, it fell short of all 14 measured coefficients, typically by a third. Our tests had bands that were fitted to HSE06's levels at fewer k-points."}, "notes": ["Each mass is that of one parabolic band with as many electrons and the same conductivity or Seebeck coefficient.", "While one sign of carrier conducts, the coefficient depends on how the relaxation time changes with energy, and not on its length. The second set of values has scattering in proportion to the density of states, which in doped crystals missed measurements by more, nearly always falling short, and sometimes had the wrong sign.", "Doping only moves the Fermi level in the static crystal's bands, which is crude at 10²¹ per cm³. Phonon drag and polarons are left out, and whether the crystal can be so doped or so heated isn't calculated.", "The remaining notes are on the crystal's structure and ground state.", "The gap in r²SCAN+rVV10 is typically 20 to 30% too narrow, by our tests."], "caution": "Some of these results are doubtful; see the notes after them.", "structure": {"cell": {"a": 7.729}, "sites": [["Tl", "6b", 0, 0.5, 0.5], ["V", "2a", 0, 0, 0], ["Se", "8c", 0.1703, 0.1703, 0.1703]], "relaxed_in": "r²SCAN+rVV10", "starting_structure": "a calculated one from the Materials Project"}, "values": {"net_doping_per_cm3": [1e+18, 1e+19, 1e+20, 1e+21], "seebeck_coefficient_microvolt_per_K": {"300 K": [-711, -513, -321, -146], "600 K": [-793, -594, -396, -201], "900 K": [-828, -629, -431, -233]}, "seebeck_coefficient_with_scattering_by_density_of_states_microvolt_per_K": {"300 K": [-539, -342, -164, -76], "600 K": [-705, -507, -314, -154], "900 K": [-785, -587, -391, -209]}, "conductivity_over_relaxation_time_1e18_per_ohm_m_s": {"300 K": [0.017, 0.17, 1.7, 15], "600 K": [0.013, 0.13, 1.3, 12], "900 K": [0.011, 0.11, 1.1, 10]}, "fermi_level_above_the_conduction_band_bottom_eV": {"300 K": [-0.13, -0.07, 0.0, 0.07], "600 K": [-0.34, -0.22, -0.1, 0.03], "900 K": [-0.57, -0.39, -0.21, -0.02]}, "conductivity_mass_in_electron_masses": {"300 K": [1.6, 1.6, 1.7, 1.9], "600 K": [2.2, 2.2, 2.2, 2.4], "900 K": [2.6, 2.7, 2.7, 2.8]}, "seebeck_mass_in_electron_masses": {"300 K": [5.4, 5.4, 5.6, 5.9], "600 K": [5.1, 5.1, 5.1, 4.9], "900 K": [4.4, 4.4, 4.4, 4.2]}, "highest_power_factor_over_relaxation_time_1e10_W_per_m_K2_s": {"300 K": 32, "600 K": 48, "900 K": 55}, "doping_at_that_power_factor_per_cm3": {"300 K": 8e+20, "600 K": 1e+21, "900 K": 1e+21}, "seebeck_coefficient_at_that_power_factor_microvolt_per_K": {"300 K": -160, "600 K": -201, "900 K": -233}, "gap_of_these_bands_eV": 2.22}, "ground_state": {"method": "r²SCAN+rVV10", "program": "dft", "energy_above_hull_meV_per_atom": 0, "magnetic_order": "none"}, "notes_on_the_results": {"notes": ["HSE06's levels were calculated at every k-point. A rough fit to them, from r²SCAN's bands, served only to choose the first of those k-points.", "The bands have a gap of 2.22 eV, against a gap of 1.74 eV in r²SCAN with spin–orbit coupling.", "Within 0.3 eV of their bottom, the conduction bands have minima at H (one valley), at N (6 valleys, 0.03 eV higher), at N (6 valleys, 0.12 eV higher) and at P (2 valleys, 0.19 eV higher). Valleys with a barrier of under 15 meV between them count as one. Where two bands cross, the interpolation can make the crossing look like a valley.", "The sums count the calculated bands' states within 1.2 eV of the band edges, with BoltzTraP2's limit on the Fermi function's argument (fd._FD_XMAX) set to 60. For the second set, our script finds the mean squared velocity at each energy in bins of 0.005 meV, on up to eight randomly shifted k-meshes.", "BoltzTraP2 interpolated the bands from 145 k-points that symmetry leaves distinct, and misses further points near the edges by about 1 meV. As a check, the sums were repeated with those further points in the interpolation, with other random shifts. That changes the given tables of Seebeck coefficients and conductivities by 1% or less, with a coefficient's size taken as at least 86 μV/K and at most 500.", "The highest power factor is sought among the dopings of 10¹⁷ to 10²¹ per cm³ that give the coefficient the carriers' own sign, and leave the Fermi level within 0.5 eV of the gap. At 600 and 900 K it is still rising at one of those limits."]}, "run_times": {"this_property": ["r²SCAN single point, 2 runs (8 atoms): 6 s (4×4×4 k-mesh) and 10 s (6×6×6 k-mesh) on 4 vCPUs (AMD EPYC).", "r²SCAN single point with band energies, 2 runs (8 atoms, 4×4×4 k-mesh): 10 s (bands at 19 k-points) and 11 s (bands at 7 k-points) on 4 vCPUs (AMD EPYC).", "r²SCAN+SOC single point with band energies, 3 runs (8 atoms, 4×4×4 k-mesh): from 17 s (bands at 16 k-points) to 29 s (bands at 84 k-points) on 16 vCPUs, summing to 65 s.", "r²SCAN+SOC single point with band energies, 2 runs (8 atoms, 4×4×4 k-mesh, bands at 4 k-points): 24 to 29 s each on 4 vCPUs (Intel Xeon).", "Gaussian-process model of a hybrid's correction to the bands, 4 runs: 2 to 3 s each on 4 vCPUs (AMD EPYC), summing to 11 s.", "HSE06+SOC single point with band energies, 3 runs (8 atoms, 3×3×3 k-mesh, light settings): from 90 s (bands at 12 k-points) to 2.5 min (bands at 18 k-points) on 16 vCPUs, summing to 6.4 min.", "HSE06+SOC single point with band energies, 3 runs (8 atoms, 3×3×3 k-mesh, light settings): from 1.9 min (bands at 5 k-points) to 35 min (bands at 82 k-points) on 16 vCPUs (Intel Xeon), summing to 57 min.", "BoltzTraP2, band interpolation and Boltzmann transport, 2 runs (8 atoms, 24 bands): 30 s (169 irreducible k-points) and 40 s (145 irreducible k-points) on 4 vCPUs (AMD EPYC).", "BoltzTraP2, band interpolation and search for valleys (8 atoms, 24 bands, 145 irreducible k-points): 4 s on 4 vCPUs (AMD EPYC).", "Together these used 17 vCPU-hours."]}}